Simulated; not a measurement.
{"formula": "CsAuBr3", "space_group": "I4/mmm", "property": "band gap", "method": {"name": "HSE06, without phonons or spin–orbit coupling, but for the values that name the coupling", "program": "dft", "known_error": "In our one test on a compound with trivalent Cu, Ag or Au, the mixed-valent AgO, HSE06's gap was a few tenths of an eV narrower than the measured one, though it often overstates other metals' gaps between d levels."}, "notes": ["HSE06's band edges were sought on its k-mesh, at points where the ground state's bands lie at or near their edges, and where its own levels pointed to a narrower gap. So a place that symmetry doesn't fix is usually taken from those bands, and is only rough.", "The change that spin–orbit coupling makes to the gap is from HSE06 made self-consistent with it.", "Coordinates of k are in the reciprocal axes of the conventional cell."], "structure": {"cell": {"a": 7.677, "c": 11.26}, "sites": [["Cs", "4d", 0, 0.5, 0.25], ["Au", "2a", 0, 0, 0], ["Au", "2b", 0, 0, 0.5], ["Br", "4e", 0, 0, 0.2174], ["Br", "8h", 0.2704, 0.2704, 0]], "relaxed_in": "r²SCAN+rVV10", "starting_structure": "a calculated one from the Materials Project"}, "values": {"band_gap_eV": 0.74, "gap_type": "indirect", "valence_top_at": "near k = (0.4, 0, 0)", "conduction_bottom_at": "near k = (0.49, 0, 0.08)", "least_direct_gap_eV": 0.78, "least_direct_gap_at": "near k = (0.45, 0, 0.03)", "band_gap_with_spin_orbit_eV": 0.73, "least_direct_gap_with_spin_orbit_eV": 0.77}, "measured": ["Measured: band gap 1.6 eV (optical measurement).", "Measured: band gap 1.6 eV.", "Measured: optical gap 1.6 eV (distorted perovskite, optical reflectivity)."], "ground_state": {"method": "r²SCAN+rVV10", "program": "dft", "energy_above_hull_meV_per_atom": 0, "band_gap_eV": 0.42, "band_gap_with_spin_orbit_eV": 0.4, "magnetic_order": "none"}, "notes_on_the_results": {"notes": ["At their nearest, the two edges' k-points lie 0.09 Å⁻¹ apart.", "In hindsight, the test on AgO probably shows no error of HSE06's."]}, "run_times": {"this_property": ["HSE06 single point with band energies, 2 runs (10 atoms, bands at 3 k-points): 15 s (16 k-points) and 39 s (75 k-points) on 16 vCPUs (AMD EPYC).", "HSE06+SOC single point with band energies (10 atoms, 16 k-points, bands at 3 k-points): 79 s on 16 vCPUs (AMD EPYC).", "Together these used 35 vCPU-minutes."]}}